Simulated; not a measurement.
{"formula": "PtGeSe4", "space_group": "C2/m", "property": "Seebeck coefficient against doping and temperature", "of": {"carriers": "electrons"}, "method": {"name": "Boltzmann equation at a constant relaxation time, on r²SCAN's bands with spin–orbit coupling and without rVV10", "program": "The DFT code and BoltzTraP2 26.3.1", "known_error": "In our tests on 18 doped crystals with gaps under 1 eV in r²SCAN, it missed 76 measured coefficients by 24 μV/K in the median, and nine in ten by under 100."}, "notes": ["BoltzTraP2 interpolated the bands from 608 k-points that symmetry leaves distinct, and misses further points near the edges by about 2 meV.", "Each mass is that of one parabolic band with as many electrons and the same conductivity or Seebeck coefficient. Those are of the electrons alone, and count the undoped crystal's own among them.", "The values without an axis are for grains of all orientations side by side. In so low a symmetry the axes are the conductivity's principal ones, which are found anew at each doping and temperature.", "While one sign of carrier conducts, the coefficient depends on how the relaxation time changes with energy, and not on its length. The second set of values has scattering in proportion to the density of states, which in doped crystals missed measurements by more, nearly always falling short, and sometimes had the wrong sign.", "Doping only moves the Fermi level in the static crystal's bands, which is crude at 10²¹ per cm³. Phonon drag and polarons are left out, and whether the crystal can be so doped or so heated isn't calculated."], "caution": "Some of these results are doubtful; see the notes after them.", "values": {"net_doping_per_cm3": [1e+18, 1e+19, 1e+20, 1e+21], "seebeck_coefficient_microvolt_per_K": {"300 K": [-620, -423, -234, -94], "600 K": [-630, -527, -332, -153], "900 K": [27, -370, -376, -188]}, "seebeck_coefficient_with_scattering_by_density_of_states_microvolt_per_K": {"300 K": [-541, -344, -160, -35], "600 K": [-210, -442, -254, -90], "900 K": [355, 119, -295, -135]}, "seebeck_coefficient_by_axis_microvolt_per_K": {"best conducting": {"300 K": [-625, -427, -237, -93], "600 K": [-696, -533, -338, -162], "900 K": [228, -476, -389, -201]}, "second": {"300 K": [-621, -424, -238, -98], "600 K": [-658, -528, -333, -150], "900 K": [-188, -262, -370, -178]}, "third": {"300 K": [-612, -414, -224, -90], "600 K": [-510, -515, -322, -145], "900 K": [-114, -353, -361, -177]}}, "conductivity_over_relaxation_time_1e18_per_ohm_m_s": {"300 K": [0.038, 0.38, 3.7, 30], "600 K": [0.033, 0.3, 3.0, 26], "900 K": [0.25, 0.33, 2.4, 22]}, "conductivity_over_relaxation_time_by_axis_1e18_per_ohm_m_s": {"best conducting": {"300 K": [0.044, 0.44, 4.4, 36], "600 K": [0.039, 0.36, 3.6, 32], "900 K": [0.36, 0.38, 3.1, 28]}, "second": {"300 K": [0.037, 0.37, 3.6, 32], "600 K": [0.033, 0.3, 3.0, 27], "900 K": [0.21, 0.33, 2.4, 22]}, "third": {"300 K": [0.032, 0.32, 3.1, 23], "600 K": [0.029, 0.24, 2.3, 20], "900 K": [0.19, 0.29, 1.8, 16]}}, "undoped_seebeck_coefficient_microvolt_per_K": {"600 K": 116, "900 K": 89}, "undoped_seebeck_coefficient_with_scattering_by_density_of_states_microvolt_per_K": {"600 K": 526, "900 K": 363}, "undoped_seebeck_coefficient_by_axis_microvolt_per_K": {"best conducting": {"600 K": 393, "900 K": 265}, "second": {"600 K": -129, "900 K": -119}, "third": {"600 K": -295, "900 K": -48}}, "undoped_conductivity_over_relaxation_time_1e18_per_ohm_m_s": {"600 K": 0.016, "900 K": 0.26}, "undoped_conductivity_over_relaxation_time_by_axis_1e18_per_ohm_m_s": {"best conducting": {"600 K": 0.027, "900 K": 0.39}, "second": {"600 K": 0.011, "900 K": 0.21}, "third": {"600 K": 0.011, "900 K": 0.18}}, "undoped_carriers_of_each_sign_per_cm3": {"600 K": 2e+17, "900 K": 3.7e+18}, "fermi_level_above_the_conduction_band_bottom_eV": {"300 K": [-0.12, -0.06, 0.01, 0.12], "600 K": [-0.3, -0.18, -0.06, 0.09], "900 K": [-0.4, -0.33, -0.16, 0.04]}, "conductivity_mass_in_electron_masses": {"300 K": [0.74, 0.75, 0.76, 0.93], "600 K": [0.93, 0.93, 0.95, 1.1], "900 K": [1.2, 1.2, 1.2, 1.3]}, "seebeck_mass_in_electron_masses": {"300 K": [2.7, 2.7, 2.8, 3.3], "600 K": [3.0, 3.0, 3.1, 3.2], "900 K": [2.9, 2.9, 2.9, 2.9]}, "highest_power_factor_over_relaxation_time_1e10_W_per_m_K2_s": {"300 K": 28, "600 K": 61, "900 K": 77}, "doping_at_that_power_factor_per_cm3": {"300 K": 7e+20, "600 K": 9e+20, "900 K": 1e+21}, "seebeck_coefficient_at_that_power_factor_microvolt_per_K": {"300 K": -112, "600 K": -162, "900 K": -188}, "gap_of_these_bands_eV": 0.68}, "structure": {"cell": {"a": 11.786, "b": 3.66, "c": 6.29, "beta": 100.46}, "sites": [["Pt", "2a", 0, 0, 0], ["Ge", "2d", 0, 0.5, 0.5], ["Se", "4i", 0.124, 0, 0.368], ["Se", "4i", 0.382, 0, 0.1223]], "relaxed_in": "r²SCAN+rVV10", "starting_structure": "a calculated one from the Alexandria database"}, "ground_state": {"method": "r²SCAN+rVV10", "program": "dft", "energy_above_hull_meV_per_atom": 0, "magnetic_order": "none"}, "notes_on_the_results": {"notes": ["The undoped crystal's own electrons and holes change the coefficient by 10 μV/K or more up to 10¹⁸ per cm³ at 600 K and up to 10¹⁹ at 900 K, and the second set's often at heavier doping and lower temperature too. Those values, of which some even have their sign reversed, hang on the gap, and on giving electrons and holes the same relaxation time. r²SCAN usually makes a gap too narrow. HSE06 gives these bands a gap of 0.94 eV.", "The bands have a gap of 0.68 eV, against a gap of 0.73 eV without spin–orbit coupling.", "Within 0.3 eV of their bottom, the conduction bands have minima at the zone-boundary point k = (0.5, 0.5, −0.5) (2 valleys), at a point near k = (0.64, 0.23, 0.2) (4 valleys, 0.01 eV higher), at a point near k = (0.33, 0.24, −0.27) (4 valleys, 0.09 eV higher), at the zone-boundary point k = (1, 0, 0) (one valley, 0.28 eV higher) and further off at other points. Here k is in the reciprocal axes of the conventional cell. Valleys with a barrier of under 15 meV between them count as one.", "The undoped values hang on the gap, and the coefficient above all on the assumption that electrons and holes have the same relaxation time. At 300 K the gap is too wide for the sums to give them.", "The highest power factor is sought among the dopings of 10¹⁷ to 10²¹ per cm³ that give the coefficient the carriers' own sign, and leave the Fermi level within 0.5 eV of the gap. At 900 K it is still rising at one of those limits.", "The remaining notes are on the crystal's structure and ground state.", "At its size, the gap in r²SCAN+rVV10 is typically 20 to 40% too narrow, by our tests, and can be under half the real one."]}, "run_times": {"this_property": ["r²SCAN single point, 2 runs (6 atoms): 10 s (80 k-points) and 20 s (288 k-points) on 4 vCPUs (Intel Xeon).", "r²SCAN single point with band energies (6 atoms, 200 k-points, bands at 282 k-points): 8 s on 16 vCPUs (AMD EPYC).", "r²SCAN single point with band energies, 2 runs (6 atoms, 200 k-points): 13 s (bands at 15 k-points) and 17 s (bands at 50 k-points) on 4 vCPUs (Intel Xeon).", "r²SCAN+SOC single point with band energies, 3 runs (6 atoms, 128 k-points): from 12 s (bands at 82 k-points) to 28 s (bands at 303 k-points) on 16 vCPUs (AMD EPYC), summing to 66 s.", "BoltzTraP2, band interpolation and Boltzmann transport (6 atoms, 7 bands, 608 irreducible k-points): 10 s on 4 vCPUs (Intel Xeon).", "BoltzTraP2, band interpolation and search for valleys (6 atoms, 7 bands, 608 irreducible k-points): 6 s on 4 vCPUs (Intel Xeon).", "Together these used 25 vCPU-minutes."]}}